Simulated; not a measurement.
{"formula": "Li2Al2Si3O10·2H2O", "space_group": "Fdd2", "property": "electric field gradients and quadrupole couplings", "method": {"name": "r²SCAN", "program": "dft", "known_error": "In our tests on 74 crystals, 83 quadrupole couplings of various elements lay typically 10% from the measured ones, and within 25% four times in five, though small ones can be far off."}, "notes": ["The gradients are for atoms at rest. Vzz is the tensor's principal value of largest size. A coupling is the size of eQVzz/h, for the isotope's tabulated quadrupole moment Q (Stone, IAEA, INDC(NDS)-0833, 2021). A site's number counts its element's sites in the structure's order.", "Our tests had no ²H. Where water or a CH₃, NH₃ or NH₄ group turns, a measured coupling is an average, and can be far smaller.", "The remaining notes are on the crystal's structure and ground state.", "The gap in r²SCAN is typically 20 to 30% too narrow, by our tests."], "caution": "Some of these results are doubtful; see the notes after them.", "structure": {"cell": {"a": 17.453, "b": 18.71, "c": 6.459}, "sites": [["Li", "16b", 0.0294, 0.2051, 0], ["Al", "16b", 0.0362, 0.4074, 0.266], ["H", "16b", 0.0311, 0.3473, 0.8466], ["H", "16b", 0.0908, 0.3043, 0.7181], ["Si", "8a", 0, 0, 0.3795], ["Si", "16b", 0.1035, 0.0334, 0.0099], ["O", "16b", 0.0083, 0.428, 0.0146], ["O", "16b", 0.0387, 0.3028, 0.7694], ["O", "16b", 0.0428, 0.0929, 0.9316], ["O", "16b", 0.0628, 0.3182, 0.2852], ["O", "16b", 0.0771, 0.0054, 0.2387], ["O", "16b", 0.1082, 0.4663, 0.3507]], "relaxed_in": "r²SCAN", "starting_structure": "a calculated one from the Open Quantum Materials Database"}, "values": {"sites": {"Li": {"Vzz_1e21_V_per_m2": 0.095, "asymmetry": 0.83, "isotope": "7Li", "quadrupole_coupling_size_MHz": 0.092, "highest_NQR_line_MHz": 0.051}, "Al": {"Vzz_1e21_V_per_m2": -0.73, "asymmetry": 0.76, "Vzz_axis": "at 36° to its shortest bond (to O)", "isotope": "27Al", "quadrupole_coupling_size_MHz": 2.6, "highest_NQR_line_MHz": 0.714}, "H1": {"Vzz_1e21_V_per_m2": 3.51, "asymmetry": 0.11, "isotope": "2H", "quadrupole_coupling_size_MHz": 0.243, "highest_NQR_line_MHz": 0.189}, "H2": {"Vzz_1e21_V_per_m2": 4.15, "asymmetry": 0.09, "isotope": "2H", "quadrupole_coupling_size_MHz": 0.286, "highest_NQR_line_MHz": 0.221}, "Si1": {"Vzz_1e21_V_per_m2": -1.3, "asymmetry": 0.94}, "Si2": {"Vzz_1e21_V_per_m2": 1.28, "asymmetry": 0.59}, "O1": {"Vzz_1e21_V_per_m2": 5.68, "asymmetry": 0.58, "isotope": "17O", "quadrupole_coupling_size_MHz": 3.52, "highest_NQR_line_MHz": 0.997}, "O2": {"Vzz_1e21_V_per_m2": -14.0, "asymmetry": 0.86, "isotope": "17O", "quadrupole_coupling_size_MHz": 8.65, "highest_NQR_line_MHz": 2.34}, "O3": {"Vzz_1e21_V_per_m2": 5.42, "asymmetry": 0.59, "isotope": "17O", "quadrupole_coupling_size_MHz": 3.36, "highest_NQR_line_MHz": 0.95}, "O4": {"Vzz_1e21_V_per_m2": 5.36, "asymmetry": 0.43, "isotope": "17O", "quadrupole_coupling_size_MHz": 3.32, "highest_NQR_line_MHz": 0.964}, "O5": {"Vzz_1e21_V_per_m2": 8.07, "asymmetry": 0.35, "isotope": "17O", "quadrupole_coupling_size_MHz": 4.99, "highest_NQR_line_MHz": 1.46}, "O6": {"Vzz_1e21_V_per_m2": 5.71, "asymmetry": 0.66, "isotope": "17O", "quadrupole_coupling_size_MHz": 3.53, "highest_NQR_line_MHz": 0.989}}}, "ground_state": {"method": "r²SCAN", "program": "dft", "energy_above_hull_meV_per_atom": 16, "magnetic_order": "none"}, "notes_on_the_results": {"notes": ["By Löwdin's projections, Al's p orbital along the axis of Vzz holds 0.40 electrons, and the two across it 0.38 each on average. These counts move charge from anions to cations, so they compare only between sites with like neighbours, and to about 0.03 electron. In our tests an imbalance of under 0.2 electron followed the gradient poorly.", "Where the asymmetry is near 1, Vzz's sign and axis say little."]}, "run_times": {"this_property": ["r²SCAN single point with electric field gradients (46 atoms, 81 k-points): 25 s on 16 vCPUs (AMD EPYC).", "r²SCAN single point (46 atoms, 81 k-points): 34 s on 16 vCPUs (AMD EPYC).", "Together these used 16 vCPU-minutes."]}}